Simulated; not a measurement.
{"formula": "SrGa2Sb2O7", "space_group": "R32", "property": "elastic stiffness", "method": {"name": "r²SCAN, from the stresses under strains of about 1% with the atoms relaxed, at 0 K", "program": "dft", "known_error": "In our tests of r²SCAN on semiconductors and insulators without moments, the bulk modulus was typically 6% from the measured one (167 crystals), and the shear modulus 4%, mostly too high (57)."}, "notes": ["The constants are the independent ones, in Voigt's notation, with x along a and y in the plane of a and b.", "The first three moduli are a polycrystal's, as Hill's means of Reuss's and Voigt's bounds, and they give the sound speeds and the Debye temperature. The hydrostatic bulk modulus is a single crystal's, in the limit of zero pressure. The minimum conductivity is Cahill's estimate of what vibrations alone would carry in the same solid fully disordered, at high temperature, and isn't the crystal's.", "An elastically stable crystal can still have unstable vibrations.", "The values leave out spin–orbit coupling.", "The remaining notes are on the crystal's structure and ground state.", "The gap in r²SCAN is typically 20 to 30% too narrow, by our tests."], "caution": "Some of these results are doubtful; see the notes after them.", "values": {"bulk_modulus_GPa": 57.7, "shear_modulus_GPa": 16.8, "young_modulus_GPa": 46.0, "poisson_ratio": 0.37, "elastically_stable": true, "elastic_constants_GPa": {"C11": 109, "C12": 71.1, "C13": 24.8, "C33": 81.9, "C44": 12.7, "C14": 8.1}, "density_g_per_cm3": 4.77, "hydrostatic_bulk_modulus_GPa": 55.3, "bulk_modulus_bounds_GPa": [55.3, 60.1], "shear_modulus_bounds_GPa": [12.8, 20.8], "universal_anisotropy_index": 3.2, "bulk_over_shear_modulus": 3.43, "young_moduli_along_x_y_z_GPa": [47.1, 47.1, 75.1], "linear_compressibilities_along_x_y_z_per_TPa": [4.23, 4.23, 9.65], "longitudinal_sound_speed_km_per_s": 4.1, "transverse_sound_speed_km_per_s": 1.88, "mean_sound_speed_km_per_s": 2.12, "debye_temperature_K": 246, "minimum_lattice_thermal_conductivity_W_per_m_K": 0.66}, "structure": {"cell": {"a": 5.422, "c": 23.914}, "sites": [["Sr", "3a", 0, 0, 0], ["Ga", "6c", 0, 0, 0.4249], ["Sb", "6c", 0, 0, 0.2232], ["O", "3b", 0, 0, 0.5], ["O", "18f", 0.0102, 0.6267, 0.9343]], "relaxed_in": "r²SCAN", "starting_structure": "a calculated one, made by putting other elements into a structure from the Materials Project or the Crystallography Open Database and relaxing it with the learned potential PET-OMat"}, "ground_state": {"method": "r²SCAN", "program": "dft", "energy_above_hull_meV_per_atom": 32, "magnetic_order": "none"}, "notes_on_the_results": {"notes": ["The crystal is so anisotropic that its polycrystal's shear modulus, and what follows from that, is only a rough guide."]}, "run_times": {"this_property": ["r²SCAN relaxation in a fixed cell for the elastic constants, 5 runs (12 atoms, 108 k-points): from 17 s (2 steps) to 1.9 min (6 steps) on 4 vCPUs (Intel Xeon), summing to 6.0 min."]}}